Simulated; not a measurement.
{"formula": "CsLi2(NH2)3", "space_group": "Cmcm", "property": "Seebeck coefficient against doping and temperature", "of": {"carriers": "holes"}, "method": {"name": "Boltzmann equation at a constant relaxation time, on HSE06's bands with spin–orbit coupling, as our own script fitted them to its levels and r²SCAN's", "program": "The DFT code and BoltzTraP2 26.3.1", "known_error": "In our only tests with gaps over 1 eV in r²SCAN, on three oxides and TiCoSb, whose gaps reach 2.2 eV, it fell short of all 14 measured coefficients, typically by a third."}, "notes": ["BoltzTraP2 interpolated the bands from 120 k-points that symmetry leaves distinct, and misses further points near the edges by about 1 meV.", "Each mass is that of one parabolic band with as many holes and the same conductivity or Seebeck coefficient.", "The values without an axis are for grains of all orientations side by side.", "While one sign of carrier conducts, the coefficient depends on how the relaxation time changes with energy, and not on its length. The second set of values has scattering in proportion to the density of states, which in doped crystals missed measurements by more, nearly always falling short, and sometimes had the wrong sign.", "The highest power factor is sought among the dopings of 10¹⁷ to 10²¹ per cm³ that give the coefficient the carriers' own sign, and leave the Fermi level within 0.5 eV of the gap.", "Doping only moves the Fermi level in the static crystal's bands, which is crude at 10²¹ per cm³. Phonon drag and polarons are left out, and whether the crystal can be so doped or so heated isn't calculated.", "The remaining notes are on the crystal's structure and ground state.", "The gap in r²SCAN+rVV10 is typically 20 to 30% too narrow, by our tests."], "caution": "The crystal's structure or ground state is in some doubt; see the notes after the results.", "structure": {"cell": {"a": 8.626, "b": 10.992, "c": 5.362}, "sites": [["Cs", "4c", 0, 0.2052, 0.25], ["Li", "8e", 0.3561, 0, 0], ["N", "4c", 0, 0.5966, 0.25], ["N", "8g", 0.2268, 0.9027, 0.25], ["H", "8g", 0.0913, 0.6559, 0.25], ["H", "8g", 0.1181, 0.9397, 0.25], ["H", "8g", 0.2026, 0.812, 0.25]], "relaxed_in": "r²SCAN+rVV10", "starting_structure": "a measured one from the Crystallography Open Database"}, "values": {"net_doping_per_cm3": [1e+18, 1e+19, 1e+20, 1e+21], "seebeck_coefficient_microvolt_per_K": {"300 K": [589, 392, 203, 60], "600 K": [679, 481, 286, 110], "900 K": [729, 531, 334, 149]}, "seebeck_coefficient_with_scattering_by_density_of_states_microvolt_per_K": {"300 K": [527, 330, 145, 25], "600 K": [622, 425, 231, 77], "900 K": [680, 482, 286, 111]}, "seebeck_coefficient_by_axis_microvolt_per_K": {"a": {"300 K": [581, 383, 190, -12], "600 K": [640, 442, 243, 49], "900 K": [695, 497, 300, 131]}, "b": {"300 K": [579, 381, 188, -11], "600 K": [639, 441, 243, 51], "900 K": [697, 499, 303, 137]}, "c": {"300 K": [592, 394, 206, 72], "600 K": [687, 489, 294, 118], "900 K": [735, 536, 339, 151]}}, "conductivity_over_relaxation_time_1e18_per_ohm_m_s": {"300 K": [0.018, 0.18, 1.7, 12], "600 K": [0.014, 0.14, 1.3, 10], "900 K": [0.011, 0.11, 1.1, 9.0]}, "conductivity_over_relaxation_time_by_axis_1e18_per_ohm_m_s": {"a": {"300 K": [0.0055, 0.054, 0.52, 2.4], "600 K": [0.0034, 0.034, 0.32, 1.7], "900 K": [0.0023, 0.022, 0.21, 1.4]}, "b": {"300 K": [0.0062, 0.061, 0.58, 2.6], "600 K": [0.0037, 0.037, 0.35, 1.8], "900 K": [0.0025, 0.025, 0.24, 1.6]}, "c": {"300 K": [0.043, 0.43, 4.1, 30], "600 K": [0.034, 0.34, 3.3, 27], "900 K": [0.028, 0.28, 2.7, 24]}}, "fermi_level_below_the_valence_band_top_eV": {"300 K": [-0.11, -0.05, 0.01, 0.13], "600 K": [-0.29, -0.17, -0.05, 0.11], "900 K": [-0.49, -0.31, -0.13, 0.08]}, "conductivity_mass_in_electron_masses": {"300 K": [1.6, 1.6, 1.6, 2.4], "600 K": [2.1, 2.1, 2.1, 2.8], "900 K": [2.6, 2.6, 2.6, 3.1]}, "seebeck_mass_in_electron_masses": {"300 K": [2.1, 2.1, 2.1, 2.0], "600 K": [2.1, 2.1, 2.1, 2.0], "900 K": [2.1, 2.1, 2.1, 2.0]}, "highest_power_factor_over_relaxation_time_1e10_W_per_m_K2_s": {"300 K": 7.6, "600 K": 15, "900 K": 20}, "doping_at_that_power_factor_per_cm3": {"300 K": 2e+20, "600 K": 4e+20, "900 K": 7e+20}, "seebeck_coefficient_at_that_power_factor_microvolt_per_K": {"300 K": 152, "600 K": 172, "900 K": 174}, "gap_of_these_bands_eV": 3.68}, "ground_state": {"method": "r²SCAN+rVV10", "program": "dft", "energy_above_hull_meV_per_atom": 0, "magnetic_order": "none"}, "notes_on_the_results": {"notes": ["The bands are r²SCAN's, corrected by a fit to HSE06's own levels at 42 k-points. Near the edges the fit misses a point that is left out of it by about 1 meV, on average.", "The bands have a gap of 3.68 eV, against a gap of 2.86 eV in r²SCAN with spin–orbit coupling.", "Within 0.3 eV of their top, the valence bands have maxima at Γ (one valley) and at the zone-boundary point k = (0, 1, 0) (one valley, 0.30 eV lower). Here k is in the reciprocal axes of the conventional cell. Valleys with a barrier of under 15 meV between them count as one.", "The remaining notes are on the crystal's structure and ground state.", "Learned potentials relaxed some other structures of this formula and put them higher, and DFT didn't calculate them, so one may still be lower."]}, "run_times": {"this_property": ["r²SCAN single point (24 atoms, 48 k-points): 7 s on 4 vCPUs (AMD EPYC).", "r²SCAN single point (24 atoms, 180 k-points): 6 s on 16 vCPUs (AMD EPYC).", "r²SCAN single point with band energies (24 atoms, 48 k-points, bands at 67 k-points): 7 s on 16 vCPUs (AMD EPYC).", "r²SCAN single point with band energies (24 atoms, 48 k-points, bands at 4 k-points): 7 s on 4 vCPUs (AMD EPYC).", "r²SCAN+SOC single point with band energies, 4 runs (24 atoms, 48 k-points): from 11 s (bands at 12 k-points) to 23 s (bands at 74 k-points) on 16 vCPUs (AMD EPYC), summing to 62 s.", "Gaussian-process model of a hybrid's correction to the bands, 3 runs: 1 s each on 4 vCPUs (AMD EPYC), summing to 3 s.", "HSE06+SOC single point with band energies, 2 runs (24 atoms, 36 k-points, light settings): 73 s (bands at 18 k-points) and 76 s (bands at 12 k-points) on 16 vCPUs (AMD EPYC).", "BoltzTraP2, band interpolation and Boltzmann transport (24 atoms, 7 bands, 120 irreducible k-points): 4 s on 4 vCPUs (AMD EPYC).", "BoltzTraP2, band interpolation and search for valleys (24 atoms, 7 bands, 120 irreducible k-points): 2 s on 4 vCPUs (AMD EPYC).", "Together these used 61 vCPU-minutes."]}}